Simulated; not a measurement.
{"material": "amorphous Hf₄₄Ba₂₇Si₂₀Al₉ oxide", "nominal_atomic_percent": {"Al": 3.35, "Ba": 10.06, "Hf": 16.39, "O": 62.76, "Si": 7.45}, "how_its_cells_were_made": "The learned potential PET-MAD-S 1.6 cooled 6 melts of about 99 atoms (starting temperature 4400 to 4500 K) at 98 to 99 K/ps, with its pressure corrected to DFT's, to 45% of their starting temperature, and then to 300 K in a few ps. VASP, in r²SCAN+rVV10 without spin, then relaxed each glass's atoms and volume at 0 K. Springs kept the hot anions from pairing. So fast a quench leaves more disorder than a real glass has, and the composition may really crystallise or unmix.", "cells": 6, "density": {"method": "The volume that VASP's r²SCAN+rVV10 gave after the learned potential's quench.", "known_error": "It was 4% from the measured density (root mean square) in 45 oxide glasses and dense films.", "g_per_cm3": 6.24}, "thermal_conductivity": {"method": "Calculated by the harmonic theory of Allen and Feldman, in r²SCAN+rVV10 without spin, by our plane-wave PAW DFT code. That relaxed each cell's atoms again at its volume, to 0.003 eV/Å, and found its force constants by perturbation theory, at 500 eV and Γ. They were interpolated to 4×4×4 wavevectors, with the long-ranged forces of the Born charges. A mode's diffusivity sums its couplings to the others by the heat flux, and we gave that sum's delta function a Gaussian's standard deviation of 1.1 meV, which is four spacings of the lower half of the modes. The modes have Bose–Einstein statistics, and the structure is frozen at every temperature. Anharmonicity, the long free paths of sound waves, any electrons' heat and a film's interfaces are left out.", "known_error": "It usually reads low, and it failed its check on films. For about 55 bulk oxide glasses at room temperature, it gave a median 0.8 of the measured value, and 0.65 to 1.1 for eight in ten. About a quarter of those were measured as diffusivities, which we multiplied by our own heat capacities. For 19 oxide and nitride films the median was 0.8 too, but that range was 0.5 to 1.6, and it predicted the changes between one laboratory's films no better than assuming none. In–Zn and In–Ga–Zn oxides read 0.45 to 0.75, and no oxide of Hf or Zr could be checked. Other temperatures are nearly unchecked, and the cold values can be much lower still, as Si₃N₄'s was at 100 K.", "numerical_tests": "In tests on three to fourteen oxide cells each, other k-points, a higher cutoff or HSE06 moved the value at 300 K by under 2%. Twice the atoms moved Al₂O₃'s by 2%, and SiO₂'s by −1 ± 8%. VASP's force constants, with our own sum, agreed within 3% in two cells.", "cautions": ["Some of these results are doubtful; see the notes after them."], "at_300_k_w_per_m_k": 0.531, "its_standard_error_over_the_cells": 0.02, "by_cell_at_300_k_w_per_m_k": {"1": 0.503, "2": 0.585, "3": 0.541, "4": 0.457, "5": 0.537, "6": 0.566}, "thermal_diffusivity_at_300_k_mm2_per_s": 0.259, "by_temperature_w_per_m_k": {"100 K": 0.302, "150 K": 0.389, "200 K": 0.453, "250 K": 0.498, "300 K": 0.531, "400 K": 0.574, "500 K": 0.598, "600 K": 0.613}, "notes_on_the_results": {"cautions": ["In cells 2 and 3, some interpolated modes away from Γ are imaginary, and are left out."]}}, "minimum_thermal_conductivity": {"method": "Cahill and Pohl's formula, for comparison, with the speeds of sound from Voigt's averages of VASP's r²SCAN+rVV10 elastic constants. For those a learned potential proposed how the ions follow a strain.", "known_error": "For about 75 oxides and nitrides, the value at 300 K was a median 1.0 times the measured one, and 0.7 to 1.6 for eight in ten. Such cells' Young's moduli average about a fifth under the measured ones, so the speeds are probably a tenth low.", "longitudinal_and_transverse_speeds_km_per_s": [4.29, 2.26], "at_300_k_w_per_m_k": 0.75, "at_high_temperature_w_per_m_k": 0.81}, "thermodynamics": {"method": "Our harmonic sums over the same r²SCAN+rVV10 modes of our DFT code, at constant volume.", "known_error": "They weren't checked against measurements. They leave out anharmonicity, expansion, the glass transition and the configurational entropy.", "heat_capacity_j_per_g_k": {"100 K": 0.151, "150 K": 0.213, "200 K": 0.262, "250 K": 0.299, "300 K": 0.328, "400 K": 0.366, "500 K": 0.389, "600 K": 0.404}, "vibrational_entropy_at_300_k_j_per_k_and_mole_of_atoms": 21.4, "zero_point_energy_mev_per_atom": 71.5}, "vibrations": {"method": "Our sums over the same harmonic r²SCAN+rVV10 modes and Allen–Feldman diffusivities of our DFT code, with the cells pooled. A participation ratio is 1 where all atoms share a mode's energy equally.", "known_error": "They weren't checked against measurements. In four cells of various glasses, VASP's wavenumbers agreed within about 5 cm⁻¹ (root mean square). So small a cell describes the lowest band poorly, and overstates a localised mode's participation ratio.", "columns": ["per cent of the modes", "their mean diffusivity in mm²/s", "per cent of the conductivity at 300 K", "their mean participation ratio at Γ", "per cent of the infrared intensity at Γ, by the Born charges of every cell"], "by_wavenumber_per_cm": {"0 to 100": [14.0, 0.434, 31.4, 0.19, 1.3], "100 to 200": [18.1, 0.273, 24.8, 0.3, 5.6], "200 to 300": [14.1, 0.204, 13.3, 0.33, 11.0], "300 to 400": [11.9, 0.21, 10.4, 0.28, 14.5], "400 to 500": [11.7, 0.207, 8.8, 0.28, 15.6], "500 to 600": [10.0, 0.205, 6.2, 0.25, 13.5], "600 to 700": [5.8, 0.208, 3.0, 0.17, 7.9], "700 to 800": [3.8, 0.12, 0.9, 0.11, 6.4], "800 to 900": [4.3, 0.092, 0.6, 0.08, 8.6], "900 to 1000": [4.2, 0.101, 0.5, 0.08, 9.8], "1000 to 1100": [1.9, 0.092, 0.2, 0.05, 5.3], "1100 to 1200": [0.2, 0.036, 0.0, 0.02, 0.5]}}, "dielectric_response": {"method": "Perturbation theory in r²SCAN+rVV10 by our DFT code, on a shifted 2×2×2 mesh, with the ions' part from the harmonic modes at Γ. One soft mode can dominate that part in a cell, so these are medians over every cell.", "known_error": "These weren't themselves checked against measurements. In 356 oxide cells both constants were a median 2% above those of a method in VASP, whose static constant erred by about 25% against measured oxides. That one was 1.6 to 1.8 times too high for five of nine films with much La or Zr, and only 0.4 to 0.6 of the four highest measured constants, those of Nb₂O₅, SrTa₂O₆, LaLuO₃ and a bismuth borate.", "electronic_dielectric_constant": 3.38, "static_dielectric_constant": 13.6, "mean_born_charges_e": {"Al": 2.77, "Ba": 2.76, "Hf": 4.51, "O": -2.15, "Si": 3.22}}, "run_times": ["r²SCAN+rVV10 relaxation, perturbation theory with a field and Allen–Feldman sums in our DFT code, 6 runs (97 to 100 atoms): 674 to 907 s each on 16 vCPUs (AMD EPYC)."]}